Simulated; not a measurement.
{"formula": "Zn2TaN3", "space_group": "Cmc2_1", "property": "point defect", "of": {"defect": "C on N's site", "site": ["N", "4a", 0, 0.3462, 0.8588]}, "method": {"name": "HSE06 supercell at one k-point, with the atoms held where r²SCAN left them after a search in PBEsol, and corrected for its size", "program": "VASP 6.6.1, with our DFT code for the band gap and the permittivities, and pydefect 0.10.1 for the correction", "known_error": "Only two deep acceptors' levels were checked, which were 0.06 and 0.13 eV deeper than measured."}, "notes": ["The remaining notes are on the crystal's structure and ground state.", "The gap in r²SCAN is typically 20 to 30% too narrow, by our tests."], "caution": "Some of these results are doubtful; see the notes after them.", "values": {"host_band_gap_eV": 3.5, "stable_charges": null, "transition_levels": [{"charges": "+3/-1", "above_valence_band_eV": null, "below_conduction_band_eV": null}]}, "structure": {"cell": {"a": 9.798, "b": 5.733, "c": 5.376}, "sites": [["Zn", "8b", 0.1721, 0.1616, 0], ["Ta", "4a", 0, 0.3298, 0.4902], ["N", "4a", 0, 0.3462, 0.8588], ["N", "8b", 0.1596, 0.1699, 0.3776]], "relaxed_in": "r²SCAN", "starting_structure": "a calculated one from the Materials Project"}, "ground_state": {"method": "r²SCAN", "program": "our DFT code", "energy_above_hull_meV_per_atom": 0, "magnetic_order": "none"}, "notes_on_the_results": {"notes": ["Charges from +3 to −1 were calculated, in a supercell of 72 atoms whose images lie 9.8 Å apart. There, at one mean-value k-point, away from Γ, VASP relaxed 15 defect structures with PBEsol, and then, with r²SCAN, the best at each charge that the defect held. A relaxation stops, often at its first step in the second functional, once it is predicted to gain under 4 meV more in the first or 8 meV in the second, and that gain is counted. One that runs out of steps may have up to 50 meV left. The size correction (after Kumagai and Oba) uses a static permittivity of 11.3 to 12.6 by axis. Of two sites it is on the one that is lowest at a charge of −1, by 0.32 eV in PBEsol. Its other charges were started only there, and on another site its levels may differ.", "VASP then ran HSE06 on four of the defect's structures and on the perfect cell, with the atoms held. Those are the states that were stable in r²SCAN or might become so, and the hybrid hasn't tested any other charge. The valence-band top is the perfect cell's highest level, moved by r²SCAN's step from its k-point to the true top, and the gap of 3.5 eV is HSE06's by our DFT code. These values leave out spin–orbit coupling, which narrows the ground state's gap by 0.04 eV.", "As the Fermi level rises through the gap, the defect's charge seems to go from +3 to −1. (+3/−1) isn't settled: at a charge of 0, the search for a trapped hole found only one that has at most a quarter of its orbital on any one atom, and whose depth this method can't give. Such a carrier can still be a small polaron that one atom shares with its neighbours. By r²SCAN or r²SCAN+rVV10, with the self-interaction taken out, most that we examined had over two thirds of their orbital on seven atoms. Whatever that state's energy, the charges +1 and −1 cross 0.26 eV above the valence-band top and 3.23 eV below the conduction-band bottom, so the acceptor level is at least that deep. The charge of +3 may not be stable at all, since the state at a charge of 0 may lie lower.", "Counting from the valence-band top, the study from r²SCAN's energies, in the same gap, has (+3/−1) unsettled at 0.62 eV. Not all of that study's levels are settled.", "At a charge of −1, it has 2 Ta at 2.02 Å and 2 Zn at 2.05 Å, where N had 2 Ta at 1.99 Å and 2 Zn at 2.13 Å. At a charge of +3, it has 1 N at 1.30 Å and 1 Zn at 2.25 Å, where N had 2 Ta at 1.99 Å and 2 Zn at 2.13 Å (of which 1 Zn is now 3.18 Å away and 2 Ta are now 2.24 to 2.28 Å away), and lies 1.0 Å off the site, and one N atom has moved 1.0 Å towards the defect's site.", "These further numbers aren't settled. By HSE06's own states, at +3, +2, +1 and −1, (+3/−1) lies 0.65 eV above the valence-band top.", "No charge more positive than +3 was calculated, though it may reach one, so a level may be missing. Only the nearest neighbours are listed, so longer bonds may be left out.", "HSE06 often makes so wide a gap too narrow, by a few tenths of an eV or, in the widest, by over 2 eV, so levels may lie further from one edge or both than is given, and one just inside the true gap may be missed."]}, "run_times": {"this_property": ["Our DFT code, r²SCAN single point (12 atoms, 72 k-points): 10 s on 4 vCPUs (AMD EPYC).", "Our DFT code, HSE06 single point with band energies (12 atoms, 64 k-points, bands at 2 k-points): 38 s on 16 vCPUs (AMD EPYC).", "Our DFT code, r²SCAN single point with band energies (12 atoms, 126 k-points, bands at 4 k-points): 13 s on 4 vCPUs (AMD EPYC).", "Our DFT code, r²SCAN DFPT Γ-point phonons, permittivity and Born charges with their ground state (12 atoms, 90 k-points, further k-points of its own for the field's response): 39 s on 16 vCPUs (Intel Xeon).", "pydefect, finite-size charge corrections, 24 runs: 2 to 3 s each on 4 vCPUs, summing to 58 s.", "Its runs, timed or not, include those on the perfect crystal, and the semilocal search for the defect's structures."]}}